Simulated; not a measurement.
{"formula": "NaCeVO5", "space_group": "C2/c", "property": "electric field gradients and quadrupole couplings", "method": {"name": "r²SCAN", "program": "dft", "known_error": "In our tests on 74 crystals, 83 quadrupole couplings of various elements lay typically 10% from the measured ones, and within 25% four times in five, though small ones can be far off."}, "notes": ["The gradients are for atoms at rest. Vzz is the tensor's principal value of largest size. A coupling is the size of eQVzz/h, for the isotope's tabulated quadrupole moment Q (Stone, IAEA, INDC(NDS)-0833, 2021). A site's number counts its element's sites in the structure's order.", "Spin–orbit coupling is left out, which can move the gradients at and beside Ce. In our tests it moved some heavy elements' by next to nothing, and Bi's in Bi₂Se₃ by over half.", "The remaining notes are on the crystal's structure and ground state.", "In our tests on thirteen oxides of pentavalent V, the gap in r²SCAN was from 13% narrower than the measured one to 30% wider, and more often wider."], "caution": "Some of these results are doubtful; see the notes after them.", "structure": {"cell": {"a": 7.279, "b": 9.37, "c": 7.815, "beta": 112.38}, "sites": [["Na", "4e", 0, 0.3334, 0.25], ["Ce", "4a", 0, 0, 0], ["V", "4e", 0, 0.6725, 0.25], ["O", "4e", 0, 0.0861, 0.25], ["O", "8f", 0.11, 0.2204, 0.638], ["O", "8f", 0.1694, 0.4375, 0.9054]], "relaxed_in": "r²SCAN", "starting_structure": "a calculated one from the Alexandria database"}, "values": {"sites": {"Na": {"Vzz_1e21_V_per_m2": -1.43, "asymmetry": 0.92, "Vzz_axis": "along b (towards a neighbouring O)", "isotope": "23Na", "quadrupole_coupling_size_MHz": 3.59, "highest_NQR_line_MHz": 2.04}, "Ce": {"Vzz_1e21_V_per_m2": -15.2, "asymmetry": 0.47}, "V": {"Vzz_1e21_V_per_m2": -1.39, "asymmetry": 0.99, "isotope": "51V", "quadrupole_coupling_size_MHz": 1.75, "highest_NQR_line_MHz": 0.336}, "O1": {"Vzz_1e21_V_per_m2": 1.54, "asymmetry": 0.91, "isotope": "17O", "quadrupole_coupling_size_MHz": 0.952, "highest_NQR_line_MHz": 0.256}, "O2": {"Vzz_1e21_V_per_m2": 1.69, "asymmetry": 0.43, "isotope": "17O", "quadrupole_coupling_size_MHz": 1.05, "highest_NQR_line_MHz": 0.303}, "O3": {"Vzz_1e21_V_per_m2": 1.8, "asymmetry": 0.47, "isotope": "17O", "quadrupole_coupling_size_MHz": 1.11, "highest_NQR_line_MHz": 0.321}}}, "ground_state": {"method": "r²SCAN", "program": "dft", "energy_above_hull_meV_per_atom": 66, "magnetic_order": "none"}, "notes_on_the_results": {"notes": ["Where the asymmetry is near 1, Vzz's sign and axis say little.", "The remaining notes are on the crystal's structure and ground state.", "The crystal's relaxation moved far from the starting structure."]}, "run_times": {"this_property": ["r²SCAN single point with electric field gradients (16 atoms, 160 k-points): 20 s on 16 vCPUs (Intel Xeon)."]}}